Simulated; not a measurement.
{"formula": "KAl(BH4)4", "space_group": "Fddd", "property": "lattice thermal conductivity", "of": {"temperature_K": 600}, "method": {"name": "the phonons' Boltzmann equation with three-phonon, four-phonon and isotope scattering, and wave-like tunnelling between branches, on forces from r²SCAN", "program": "The DFT code, phono3py 4.13 and FourPhonon 1.3, with our own scripts for the force constants", "known_error": "In our tests near 300 K, some in PBEsol, crystals that were too anharmonic for this method or had imaginary modes came out at 0.3 to 4 times the measured value."}, "notes": ["The crystal is taken as perfectly ordered, and any mixing of its elements on one kind of site, as in a solid solution, would usually lower the conductivity, and greatly if their masses differ widely.", "Wavevectors q are in the reciprocal axes of the conventional cell.", "The remaining notes are on the crystal's structure and ground state.", "The gap in r²SCAN is typically 20 to 30% too narrow, by our tests."], "caution": "Some of these results are doubtful; see the notes after them.", "values": {"conductivity_W_per_m_K": null}, "structure": {"origin_choice": 2, "cell": {"a": 9.733, "b": 12.135, "c": 14.653}, "sites": [["K", "8a", 0.125, 0.125, 0.125], ["Al", "8b", 0.125, 0.125, 0.625], ["B", "32h", 0.0233, 0.3074, 0.9774], ["H", "32h", 0.0149, 0.0469, 0.8049], ["H", "32h", 0.013, 0.3437, 0.7914], ["H", "32h", 0.0535, 0.0003, 0.6787], ["H", "32h", 0.1116, 0.279, 0.2909]], "relaxed_in": "r²SCAN", "starting_structure": "a calculated one from the Materials Project"}, "ground_state": {"method": "r²SCAN", "program": "dft", "energy_above_hull_meV_per_atom": 0, "magnetic_order": "none"}, "notes_on_the_results": {"notes": ["The conductivity isn't settled, since at 600 K the calculated widths of its phonons are on average 53.2% of their frequencies, counting none as over 100%, and we trust this perturbation theory only up to 8%. Without four-phonon scattering, whose calculated rates are unsure once they are so high, the mean width would be 8.5%. The fitted force constants give no imaginary phonon.", "The solution itself came to 2.88 W/(m K), as a mean over directions. That and the figures below may be far off, and count as no values. In our tests, crystals that were too anharmonic mostly came out at 0.4 to 0.9 times their measured conductivities, but CuI at 4 times. The force constants were fitted to the forces in 36 randomly displaced supercells, with Born charges found by perturbation theory with r²SCAN.", "By direction, the solution came to 3.06 W/(m K) along a, 2.44 along b and 3.13 along c.", "The heat capacity is 2.56 MJ/(m³ K). In displacements as large as classical thermal motion's, the cubic forces are 27% of the harmonic ones. The strongest bonds set that figure, which says little of a loosely held atom. Over all the modes, most of which carry little heat, the phonons' widths are on average 53.2% of their frequencies, and would be 8.5% without four-phonon scattering. Four-phonon collisions make 47% of the scattering of those that carry the heat.", "Half of the heat is carried by phonons below 36 cm⁻¹, and nine tenths below 78, in a spectrum that reaches 2583 and whose widest gap runs from 1466 to 2232. Half is carried by free paths of over 1.6 nm, in modes that hold 0.41% of the heat capacity. Half is carried by phonons that are faster than 2.5 km/s, and half by those that live longer than 0.65 ps. These medians follow whichever modes still carry the heat, so more scattering can raise them.", "By frequency, in steps of 20 cm⁻¹ from zero, the shares of the heat are 7, 50, 25, 8, 3 and 2%, with 4% above 120. By branch, counted from the lowest at each wavevector, the first 6 carry 33, 17, 32, 2, 3 and 2%, and the other 126 together 11%.", "These are the 8 modes with the largest shares of the heat on this mesh of 180 wavevectors, each with its number of equivalent wavevectors, its frequency, speed and lifetime, and their joint share: branch 3 at q = (0, 0, 1/3), ×2, 26 cm⁻¹, 3.4 km/s, 3.4 ps, 7.3%; branch 3 at q = (1/5, 0, 0), ×2, 30 cm⁻¹, 4.2 km/s, 2.0 ps, 6.0%; branch 3 at q = (1/5, 0, 1/3), ×4, 44 cm⁻¹, 4.0 km/s, 0.90 ps, 4.6%; branch 1 at q = (1/5, 1/3, 1/3), ×8, 24 cm⁻¹, 2.5 km/s, 1.1 ps, 4.2%; branch 3 at q = (0, 1/3, 0), ×2, 32 cm⁻¹, 3.4 km/s, 1.5 ps, 4.1%; branch 3 at q = (1/5, 1/3, 0), ×4, 47 cm⁻¹, 3.7 km/s, 0.65 ps, 3.4%; branch 3 at q = (0, 1/3, 1/3), ×4, 47 cm⁻¹, 3.5 km/s, 0.49 ps, 2.2%; branch 1 at q = (1/5, 0, 0), ×2, 19 cm⁻¹, 2.7 km/s, 1.6 ps, 1.9%. The modes nearest Γ also stand for the longer waves that the mesh misses, so their shares, and those of the lowest frequencies, depend on the mesh. The four-phonon rates are sampled at random, so the lifetime and share of a mode that is scattered mostly that way can be far off.", "It would be 4% higher without four-phonon scattering, the same with one isotope of each element, and the same by relaxation times. Tunnelling between modes gives 97% of it, or 2.8 W/(m K), which is left out of the shares of the heat above. In grains of 100 nm, whose walls scatter every phonon, it is 2.88 W/(m K), or 100% as much. That includes 2.8 W/(m K) of tunnelling, which was calculated again with the walls' scattering added to the modes' widths. Of the heat in those grains, tunnelling aside, half is carried below 36 cm⁻¹ and nine tenths below 79, and the lowest three branches carry 81%. With tunnelling, the conductivity within such a grain is 3.06 W/(m K) along a, 2.44 along b and 3.13 along c. Tunnelling isn't calculated again for the mean values without four-phonon scattering and with one isotope of each element, but is held at 2.8 W/(m K).", "By the fitted force constants, the lowest optical mode at Γ is 55 cm⁻¹, with 46% of its kinetic energy on B, 26% on K and 19% on H; and the lowest mode of the waves that double the cell, at the zone-boundary point q = (1, 0, 0), is 28 cm⁻¹, with 35% of its kinetic energy on K, 32% on B, 21% on Al and 12% on H. Under 40 cm⁻¹ the fit can be off by tens of cm⁻¹, and can hide a weak instability. A mode can be low because its atoms are heavy, so these shares needn't show which atom is held most loosely.", "At 600 K its phonons are strongly damped. Heat then also shifts their frequencies, which is left out, and can change the value by a third or more. The widths and the four-phonon share may be too high, and the conductivity too low, since the crystal has stiff bonds, with phonons up to 2583 cm⁻¹, and where such bonds swing, as in a molecular ion, this method can overstate four-phonon scattering. Hydrogen's zero-point motion is large, and its effect on the force constants is left out. In our test, r²SCAN gave LiH 1.5 times its measured conductivity, and NaH 3 times a pressed pellet's.", "In its harmonic spectrum, by frozen waves, a mode at Γ or on the zone's boundary is too soft, beside the calculation's noise, to be sure of its frequency or that it's real."]}, "run_times": {"this_property": ["Drawing of randomly displaced supercells: 5 s on 4 vCPUs (Intel Xeon).", "r²SCAN single point, 40 runs: from 6 s (132 atoms, 4 k-points) to 35 s (220 atoms, 12 k-points) on 16 vCPUs (AMD EPYC), summing to 9.7 min.", "r²SCAN DFPT permittivity and Born charges with their ground state (44 atoms, 3×3×3 k-mesh, further k-points of its own for the field's response): 11 s on 16 vCPUs (AMD EPYC).", "phono3py and FourPhonon, phonon Boltzmann transport with three-phonon scattering and randomly sampled four-phonon processes, after a fit of force constants to given forces (44 atoms, 180 three-phonon q-points): 16 min on 16 vCPUs (AMD EPYC).", "Together these used 7.0 vCPU-hours."]}}